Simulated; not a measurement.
{"formula": "LaYRu2Si4", "space_group": "Pm", "property": "plasma frequency and Fermi velocity", "method": {"name": "r²SCAN", "program": "The DFT code and BoltzTraP2 26.3.1", "known_error": "In our tests on 28 metals, its plasma frequencies missed the measured ones by 13% in the median and were mostly too high, most of all in the magnets Fe and FeSn, at 1.7 and 2.6 times the measured."}, "notes": ["BoltzTraP2 interpolated the bands from 408 irreducible k-points. The sums over the Fermi surface are at 300 K, without spin–orbit coupling. The plasma frequency is Drude's, unscreened. All electrons are taken to have one mean free path λ, which isn't calculated. Correlations that make electrons heavier are left out."], "structure": {"cell": {"a": 4.469, "b": 4.078, "c": 8.266, "beta": 102.38}, "sites": [["La", "1a", 0, 0, 0], ["Y", "1b", 0.1801, 0.5, 0.4044], ["Ru", "1a", 0.7053, 0, 0.5833], ["Ru", "1b", 0.4697, 0.5, 0.8085], ["Si", "1a", 0.2561, 0, 0.6879], ["Si", "1a", 0.6256, 0, 0.2927], ["Si", "1b", 0.5528, 0.5, 0.1102], ["Si", "1b", 0.9198, 0.5, 0.7013]], "relaxed_in": "r²SCAN", "starting_structure": "a calculated one from the Open Quantum Materials Database"}, "values": {"plasma_frequency_eV": 3.49, "rms_fermi_velocity_1e5_m_per_s": 4.53, "resistivity_times_mean_free_path_1e-16_ohm_m2": 20.8, "lowest_plasma_frequency_eV": 2.79, "highest_plasma_frequency_eV": 3.89, "resistivity_times_mean_free_path_along_best_axis_1e-16_ohm_m2": 16.5, "resistivity_times_mean_free_path_along_worst_axis_1e-16_ohm_m2": 29.0}, "ground_state": {"method": "r²SCAN", "program": "dft", "energy_above_hull_meV_per_atom": 3, "magnetic_order": "none"}, "notes_on_the_results": {"notes": ["The plasma frequency is 3.89 eV along b, 3.68 at 5° from the normal to the bc plane and 2.79 at 5° from c, with a root mean square of 3.49. On their own k-mesh, these sums have 0.42 states per eV and atom at the Fermi level.", "The resistivity times λ is 16.5 × 10⁻¹⁶ Ω m² along b, 20.4 at 4° from the normal to the bc plane and 29.0 at 4° from c, with a harmonic mean of 20.8."]}, "run_times": {"this_property": ["r²SCAN single point with band energies, 3 runs (8 atoms, 320 k-points): from 13 s (bands at 155 k-points) to 22 s (bands at 408 k-points) on 16 vCPUs (AMD EPYC), summing to 55 s.", "BoltzTraP2, band interpolation and Boltzmann transport, 2 runs (8 atoms, 3 bands): 7 s (155 irreducible k-points) and 8 s (408 irreducible k-points) on 4 vCPUs (AMD EPYC).", "Together these used 16 vCPU-minutes."]}}